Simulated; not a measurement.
{"formula": "K4Mn3F10", "space_group": "I4/mmm", "property": "magnetocrystalline anisotropy and orbital moments", "method": {"name": "r²SCAN with spin–orbit coupling, in the projected form, by second variation", "program": "dft", "known_error": "On insulators with first-row d³ or high-spin d⁵ ions in our tests, it missed the measured anisotropy by up to 0.35 meV per magnetic atom. On eight of those in the DFT code, second variation missed by up to 0.13 meV, which was half of that crystal's measured value, and gave the wrong sign for one with a tiny anisotropy. r²SCAN has no unique form for spins that can tilt. On 60 random magnets with small cells, in the DFT code but with older PAW data and coarser k-meshes, the spin–orbit part in its multicollinear form, which we trust less, differed from the projected form's by a median of 21%, and had the other sign for 6. In the projected form, second variation came within 10% of self-consistent runs for 56 of the 58 of those that had both."}, "notes": ["The anisotropy is for 0 K, and includes the dipolar energy. We haven't tested the orbital moments against measurements.", "The remaining notes are on the crystal's structure and ground state.", "In our tests on five chlorides and bromides, the gap in r²SCAN with a U was up to 1.5 eV too narrow. We have tested no fluoride, whose gap may be several eV too narrow.", "r²SCAN+U can choose the wrong magnetic order, or give one to a crystal that really has none."], "values": {"anisotropy_constant_MJ_per_m3": 0.022, "anisotropy_energy_meV_per_magnetic_atom": 0.012, "easy_axis": "c", "hard_axis": "[1 −1 0]", "direction_is_clear_of_the_known_error": false, "orbital_moments_μB": {"spins along c": {"Mn1": 0.002, "Mn2": 0.002}, "spins along [110]": {"Mn1": 0.002, "Mn2": 0.002}}}, "structure": {"cell": {"a": 4.192, "c": 29.895}, "sites": [["K", "4e", 0, 0, 0.2969], ["K", "4e", 0, 0, 0.4307], ["Mn", "2a", 0, 0, 0], ["Mn", "4e", 0, 0, 0.141], ["F", "4c", 0, 0.5, 0], ["F", "4e", 0, 0, 0.0703], ["F", "4e", 0, 0, 0.2108], ["F", "8g", 0, 0.5, 0.1394]], "relaxed_in": "r²SCAN+U (U = 1.7 eV on Mn)", "starting_structure": "a calculated one from the Alexandria database"}, "ground_state": {"method": "r²SCAN+U", "program": "dft", "energy_above_hull_meV_per_atom": 0, "magnetic_order": "antiferromagnetic"}, "notes_on_the_results": {"notes": ["In the calculated order, spins are opposed in all of the Mn1–Mn1 pairs at 4.19 Å and in all of the Mn2–Mn2 pairs at 4.19 Å. An element's sites are numbered as they come in the structure. The real crystal's pattern can be another.", "Spin–orbit coupling is added to the collinear state by second variation. In r²SCAN the spin moments within atomic spheres are Mn1 ±4.20, Mn2 ±4.19, F3 ±0.04 μB. This calculation leaves out the U, so its moments and gap differ from the ground state's. Without spin–orbit coupling, and on a rough k-mesh, the gap is about 3.2 eV.", "The easiest direction comes out as c. Spins along [110] cost 0.0121 meV per magnetic atom more, and along [1 −1 0], the hardest, 0.0129. The barrier between the first two is K = 0.0222 MJ/m³. K is less than semilocal functionals usually miss by in an insulator, so which direction is easier isn't settled. The order has less symmetry than the crystal, and this is for the domain whose spins are reversed by the shortest step along [1 −1 1] and kept by that along [111].", "In meV per magnetic atom, the energy along [110] less that along c is made of −0.0005 from spin–orbit coupling in second variation and +0.0126 from the dipolar fields between the atoms (without a sample's shape). Half the change in each element's spin–orbit energy is K +0.0001, Mn +0.0009, F −0.0013. That splits what two elements cause together equally between them, and would add up to the first part if second order were exact.", "Orbital moments are means over a site's atoms, projected on orthogonalised (Löwdin) atomic orbitals, in second variation, and positive where parallel to the atom's spin.", "The dipolar part is summed over the spin density of the run without spin–orbit coupling. It leaves out each atom's field on itself, taking an atom to be all the points that lie nearest to it. With touching spheres as the atoms, it would be +0.0128 meV per magnetic atom, in place of +0.0126.", "In its projected form, r²SCAN sees the spin density only along the direction that is being tested, so a tilt of the spins away from that direction has no exchange field.", "By the DFT code's own check, second variation's spin–orbit part may be off even in sign, through terms of higher order in the coupling or too coarse a k-mesh.", "The finest k-mesh has 160 points, with a smearing of 0.05 eV. The directions are compared by their free energies at that smearing. The PAW data and the cutoff, of 627 eV, are the defaults of the DFT code."]}, "run_times": {"this_property": ["r²SCAN single point (34 atoms, 20 k-points, spin-polarised): 15 s on 8 vCPUs (Intel Xeon).", "NumPy and SciPy, dipolar sum over the spin density: 24 s on 8 vCPUs (Intel Xeon).", "r²SCAN single point with force-theorem magnetic anisotropy, continued from the converged state, 2 runs (34 atoms, 20 k-points, spin-polarised): 54 s and 2.9 min (160-point k-mesh for the non-self-consistent bands) on 8 vCPUs (Intel Xeon).", "Together these used 36 vCPU-minutes."]}}